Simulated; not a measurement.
{"formula": "KAuSe", "space_group": "Cmcm", "property": "Mössbauer parameters", "of": {"nucleus": "197Au"}, "method": {"name": "r²SCAN+rVV10", "program": "dft", "known_error": "Those of linear gold(I) were 11 to 38% too small, and those of square-planar gold(III) up to 1.9 mm/s off, most of all where the measured one is near zero."}, "notes": ["Spin–orbit coupling is left out, which can move the gradients at and beside Au. In our tests it moved some heavy elements' by next to nothing, and Bi's in Bi₂Se₃ by over half.", "The line was fitted to shifts from −1.47 to +2.45 mm/s, so one outside that range may be further off.", "The remaining notes are on the crystal's structure and ground state.", "The gap in r²SCAN+rVV10 is typically 20 to 30% too narrow, by our tests.", "With spin–orbit coupling a gap in r²SCAN+rVV10 is usually too narrow, so it needn't be nearer the real one than the gap without."], "structure": {"cell": {"a": 6.413, "b": 8.099, "c": 6.593}, "sites": [["K", "4c", 0, 0.3641, 0.25], ["Au", "4a", 0, 0, 0], ["Se", "4c", 0, 0.7785, 0.25]], "relaxed_in": "r²SCAN+rVV10", "starting_structure": "a measured one from the Crystallography Open Database"}, "values": {"sites": {"Au": {"isomer_shift_mm_per_s": null, "quadrupole_splitting_mm_per_s": -5.05, "Vzz_1e21_V_per_m2": -47.6, "asymmetry": 0.09, "Vzz_axis": "towards a neighbouring Se"}}}, "measured": ["The measured quadrupole splitting of its Au atoms is 6.21 mm/s, at 4.2 K, by Mössbauer spectroscopy (quoted by Schwerdtfeger et al., The Journal of Chemical Physics, 2005)."], "ground_state": {"method": "r²SCAN+rVV10", "program": "dft", "energy_above_hull_meV_per_atom": 0, "magnetic_order": "none"}, "notes_on_the_results": {"notes": ["The parameters are for atoms at rest. Velocities are for the γ ray of 77.3 keV. The splitting has the sign of eQVzz, for the ground level's tabulated quadrupole moment Q of +547 mb (Stone, IAEA, INDC(NDS)-0833, 2021).", "At Au the isomer shift comes out as +2.75 mm/s.", "By Löwdin's projections in the DFT code, Au's d orbitals hold 9.74 electrons, and dxy + dx²−y² − (dxz + dyz)/2 − dz² is +0.22, with z along the axis of Vzz. These counts move charge from anions to cations, so they compare only between sites with like neighbours, and to about 0.03 electron. A positive imbalance makes Vzz more positive, but uneven p orbitals, which aren't counted, often outweigh it.", "The isomer shift is against a source in Pt, from the density at the nucleus by a straight line that is fitted to the measured shifts of 12 sites. It misses those by nearly a fifth of their range, so the shift isn't given as a value."]}, "run_times": {"this_property": ["r²SCAN+rVV10 single point with electric field gradients (6 atoms, 216 k-points): 11 s on 4 vCPUs (Intel Xeon).", "r²SCAN+rVV10 single point (6 atoms, 216 k-points): 15 s on 4 vCPUs (AMD EPYC).", "Together these used 1.7 vCPU-minutes."]}}